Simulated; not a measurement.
{"formula": "C18H15FN2O2", "space_group": "P-1", "property": "effective masses", "method": {"name": "r²SCAN+rVV10 without spin–orbit coupling or phonons, as the bare bands' conductivity masses, averaged over each edge's carriers at 300 K", "program": "The DFT code and BoltzTraP2 26.3.1"}, "notes": ["A carrier's mass is the harmonic mean over directions.", "The distance to the next band is the least at one k-point, among the states within 0.1 eV of the edge.", "A density-of-states mass gives the effective density of states at 300 K, and can lie under the conductivity mass where a band isn't parabolic.", "Coordinates of k are in the reciprocal axes of the conventional cell.", "The remaining notes are on the crystal's structure and ground state.", "In a crystal of molecules, the gap in r²SCAN+rVV10 was typically 35 to 45% narrower than by G₀W₀ in our tests."], "structure": {"cell": {"a": 7.548, "b": 9.326, "c": 10.817, "alpha": 106.42, "beta": 91.85, "gamma": 101.17}, "sites": [["C", "2i", 0.0256, 0.2444, 0.2301], ["C", "2i", 0.0546, 0.7378, 0.6539], ["C", "2i", 0.0772, 0.8432, 0.8856], ["C", "2i", 0.0818, 0.8828, 0.3385], ["C", "2i", 0.1594, 0.644, 0.2541], ["C", "2i", 0.2078, 0.5404, 0.1377], ["C", "2i", 0.2216, 0.3191, 0.229], ["C", "2i", 0.2355, 0.8053, 0.6525], ["C", "2i", 0.2335, 0.5601, 0.0171], ["C", "2i", 0.2588, 0.9102, 0.8864], ["C", "2i", 0.2829, 0.4262, 0.9443], ["C", "2i", 0.295, 0.4744, 0.7304], ["C", "2i", 0.3339, 0.8878, 0.7691], ["C", "2i", 0.3229, 0.3839, 0.8094], ["C", "2i", 0.3277, 0.4315, 0.6009], ["C", "2i", 0.387, 0.2506, 0.7564], ["C", "2i", 0.3878, 0.2969, 0.5481], ["C", "2i", 0.4181, 0.2073, 0.6268], ["H", "2i", 0.0256, 0.1716, 0.6145], ["H", "2i", 0.0218, 0.3311, 0.437], ["H", "2i", 0.0157, 0.857, 0.9765], ["H", "2i", 0.0354, 0.9648, 0.2981], ["H", "2i", 0.2003, 0.9391, 0.4079], ["H", "2i", 0.22, 0.6595, 0.9888], ["H", "2i", 0.2735, 0.3994, 0.3232], ["H", "2i", 0.2975, 0.7895, 0.5621], ["H", "2i", 0.2446, 0.5777, 0.7697], ["H", "2i", 0.3058, 0.2342, 0.2027], ["H", "2i", 0.3395, 0.9786, 0.9756], ["H", "2i", 0.3041, 0.5031, 0.5411], ["H", "2i", 0.4126, 0.183, 0.8186], ["H", "2i", 0.4111, 0.2624, 0.4465], ["H", "2i", 0.4676, 0.1032, 0.5875], ["O", "2i", 0.1302, 0.7715, 0.2303], ["O", "2i", 0.1473, 0.6202, 0.3586], ["N", "2i", 0.2441, 0.4012, 0.1327], ["N", "2i", 0.2882, 0.3303, 0.0163], ["F", "2i", 0.5124, 0.9495, 0.7688]], "relaxed_in": "r²SCAN+rVV10", "starting_structure": "a measured one from the Crystallography Open Database"}, "values": {"electron_mass_mₑ": 8.6, "electron_masses_by_direction_mₑ": {"at 18° from [1−1−1]": 5.2, "at 21° from [101]": 9.3, "at 17° from b": 21}, "electron_density_of_states_mass_mₑ": 6.2, "effective_density_of_conduction_states_at_300_K_per_cm3": 3.9e+20, "conduction_bottom_at": "zone-boundary point k = (0, 0.5, −0.5)", "distance_to_the_next_conduction_band_eV": 0.21, "hole_mass_mₑ": 5.7, "hole_masses_by_direction_mₑ": {"at 5° from c": 2.7, "at 5° from the normal to the bc plane": 8.1, "at 13° from the normal to the ac plane": 36}, "hole_density_of_states_mass_mₑ": 5.1, "effective_density_of_valence_states_at_300_K_per_cm3": 2.9e+20, "valence_top_at": "zone-boundary point k = (0.5, 0, 0)", "distance_to_the_next_valence_band_eV": 0.28}, "ground_state": {"method": "r²SCAN+rVV10", "program": "dft", "energy_above_hull_meV_per_atom": 245, "magnetic_order": "none"}, "notes_on_the_results": {"notes": ["The remaining notes are on the crystal's structure and ground state.", "Its volume ends 8% smaller than in the measured structure from which it began. The calculation leaves out thermal and zero-point expansion."], "on_the_method": {"known_error": "We have no test on crystals of molecules or on bands as narrow as its electrons' and holes', whose masses depend strongly on the functional, and whose real carriers often hop as small polarons."}}, "run_times": {"this_property": ["r²SCAN+rVV10 single point with band energies, 4 runs (76 atoms, 18 k-points): from 39 s (bands at 50 k-points) to 88 s (bands at 320 k-points) on 16 vCPUs (Intel Xeon), summing to 4.2 min.", "BoltzTraP2, band interpolation and Boltzmann transport (76 atoms, 5 bands, 223 irreducible k-points): 2 s on 4 vCPUs (Intel Xeon).", "Together these used 67 vCPU-minutes."]}}